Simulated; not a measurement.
{"formula": "PrB6", "space_group": "Pm-3m", "property": "relaxed structure and ground state", "method": {"name": "r²SCAN+D4", "program": "our DFT code", "in_general": "The crystal is relaxed with density functional theory in our DFT code, a plane-wave PAW code, using r²SCAN+D4, with spin. That is r²SCAN, a meta-GGA functional, with the D4 correction for dispersion forces. DFT starts from a learned potential's guess (PET-MAD or PET-OMat) where that lies near the starting structure, and from the starting structure too where the guess goes far. A few collinear magnetic orders are tried wherever a moment survives, and the relaxation keeps the starting symmetry unless such an order lowers it. All this is at 0 K, for perfectly ordered crystals, without zero-point energy, spin–orbit coupling or a Hubbard U. D4 adds an attraction between pairs of atoms, whose strength goes by their elements, their numbers of neighbours and their estimated charges, and a term for triples. For many elements the pairs' strength can change abruptly with the number of neighbours, which put steps of up to 40 meV per atom in the energies of their measured crystals as we scaled the cells. Such steps turned up with Be, Na, Mg, K, Ca, Cr, Mn, Fe, Co, Ni, Rb, Sr, Tc, Ru, Pd, In, Sn, Cs, Ba, Eu, Re, Os, Tl and Pb, though seldom with some of them. Smaller ones, of up to about 7 meV per atom, also turned up with some of the other elements, most often Mo and W.", "caveats": ["Holding 4f in the core leaves false steps in formation energy. Beyond La's own error against measurement, our sesquioxides in plain r²SCAN are bound too weakly by 0.4 eV for each Pr, 0.25 for Nd and 0.1 for Sm, and too strongly by up to 0.1 for Tb to Er and 0.2 for Tm.", "The steps are smaller in alloys. The energy above competing phases mostly cancels these steps. A frozen 4f shell overstates the lanthanides' contraction. In our r²SCAN tests against measured cells, insulators' volumes were typically 2% too large with Pr or Nd and 1 to 2% too small with Dy to Tm, against 0.5% too large with Y, La or Lu.", "Our PAW files hold the 4f electrons of Pr in the core, as those of a trivalent ion, so its 4f moments and levels are left out unless a method treats that shell by name."]}, "notes": ["Pr is calculated as trivalent, with its 4f electrons held in the core, so their moment and levels are left out. Its PAW file is pslibrary's, regenerated by Quantum ESPRESSO 7.5's atomic code with an added f projector that was set by agreement with VASP.", "Holding 4f in the core leaves false steps in formation energy. Beyond La's own error against measurement, our sesquioxides in plain r²SCAN are bound too weakly by 0.4 eV for each Pr, 0.25 for Nd and 0.1 for Sm, and too strongly by up to 0.1 for Tb to Er and 0.2 for Tm. Gd's and Lu's, with 4f in the valence, are 0.15 and 0.2 too weak on that scale. The steps are smaller in alloys. The energy above competing phases mostly cancels these steps. A frozen 4f shell overstates the lanthanides' contraction. In our r²SCAN tests against measured cells, insulators' volumes were typically 2% too large with Pr or Nd and 1 to 2% too small with Dy to Tm, against 0.5% too large with Y, La or Lu."], "structure": {"cell": {"a": 4.13}, "sites": [["Pr", "1a", 0, 0, 0], ["B", "6f", 0.1999, 0.5, 0.5]], "relaxed_in": "r²SCAN+D4", "starting_structure": "a measured one from the Crystallography Open Database", "before_relaxation": {"space_group": "Pm-3m", "cell": {"a": 4.121}, "sites": [["Pr", "1a", 0, 0, 0], ["B", "6f", 0.207, 0.5, 0.5]]}}, "values": {"volume_Å3_per_atom": 10.06, "density_g_per_cm3": 4.85, "formation_energy_eV_per_atom": -0.558, "band_gap_eV": 0.0, "magnetic_order_without_4f_moments": "none"}, "measured": ["Measured at an unlisted temperature: a = 4.121 Å (Wyckoff, The Structure of Crystals, supplement to the second edition, 1935; COD 5910067). Cells that old were often given in kX units, and so may be 0.2% too short. The relaxed volume is 0.7% larger. In the measured cell, the relaxed fractional coordinates put every atom within 0.03 Å of its measured place."], "notes_on_the_results": {"notes": ["Relaxed PrB₆: space group Pm-3m, 7 atoms in the primitive cell, 10.06 Å³ per atom, 4.85 g/cm³", "Neighbours: Pr has 24 B at 3.03 Å. B has 5 B (1 at 1.65 and 4 at 1.75 Å) and 4 Pr at 3.03 Å.", "Formation energy: −0.558 eV per atom, from double hcp Pr (space group P6_3/mmc) and α-rhombohedral B (space group R-3m).", "Magnetism: no moments survive from a start with parallel spins. Pr's 4f moment is left out, since its 4f electrons are held in the core.", "Band gap (r²SCAN+D4): none, so it is a metal. The density of states at the Fermi level, averaged over about 0.1 eV, is 0.10 per eV per atom."]}, "run_times": {"this_calculation": ["Our DFT code, r²SCAN+D4 single point, 4 runs (7 atoms): from 4 s (128 k-points, spin-polarised) to 5 s (500 k-points, spin-polarised, light settings) on 4 vCPUs (AMD EPYC), summing to 18 s.", "Our DFT code, r²SCAN+D4 relaxation (7 atoms, 9×9×9 k-mesh, 5 steps): 6 s on 4 vCPUs (AMD EPYC).", "Our DFT code, r²SCAN+D4 single point with band energies (7 atoms, 686 k-points, bands at 118 k-points): 7 s on 4 vCPUs (Intel Xeon).", "Together these used 2.1 vCPU-minutes."]}}